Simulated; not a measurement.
{"formula": "Ni2TiAl", "space_group": "Fm-3m", "property": "surface energy and work function", "of": {"face": "(1 1 1)", "terminations": ["half a plane of Ni, with Al at 0.84 Å beneath it as cut", "half a plane of Ni, with Ti at 0.84 Å beneath it as cut"]}, "method": {"name": "r²SCAN on a slab", "program": "dft", "known_error": "In our r²SCAN tests, work functions were 0.2 eV too low on average and up to 0.7 (37 faces of 16 crystals), and five elements' mean surface energies within 21% of measurement; compounds' are untested."}, "notes": ["The slab has no spin, so any moment that Ni would take up at the face is left out.", "The surface stress is rough: in our test on one face of a metal, it went from 0.8 to 1.9 N/m with the mesh and the thickness.", "The cut leaves half of one plane on each side, and a face that ends in a whole plane can have very different values.", "The cut breaks 20.3 Ni–Al (2.53 Å), 20.3 Ni–Ni (2.92 Å), 20.3 Ni–Ti (2.53 Å) and 20.3 Ti–Al (2.92 Å) bonds per nm², for the two new faces together.", "The slab's two sides differ, so its energy and stress are their means, and any pair of numbers is in the order of the terminations.", "The slab is bare and stoichiometric. A learned potential (PET-OMat) chose its cut and starting positions, from which r²SCAN relaxed it, with its middle held. A reconstruction may have been missed, and no other thickness was tried."], "structure": {"cell": {"a": 5.847}, "sites": [["Ni", "8c", 0.25, 0.25, 0.25], ["Ti", "4a", 0, 0, 0], ["Al", "4b", 0.5, 0.5, 0.5]], "relaxed_in": "r²SCAN", "starting_structure": "a calculated one from the Materials Project", "slab": {"atoms": 40, "thickness_A": 16.9, "surface_cell": {"a": 4.13, "b": 7.16, "gamma": 90.0}}}, "values": {"mean_surface_energy_J_per_m2": 2.37, "work_function_eV": [4.1, 3.85], "mean_tensile_surface_stress_averaged_over_directions_N_per_m": 2.0, "outer_atoms_move_out_from_slab_middle_A": [{"Ni": -0.35}, {"Ni": -0.32}]}, "ground_state": {"method": "r²SCAN", "program": "dft", "energy_above_hull_meV_per_atom": 0, "magnetic_order": "none"}, "notes_on_the_results": {"notes": ["Another cut of this face gives 2.32 J/m², as the mean of its two sides."]}, "run_times": {"this_property": ["The learned potential PET-OMat, first guess at the structure, which DFT may not use (4 atoms): 7 s on 4 vCPUs (Intel Xeon).", "The learned potential PET-OMat, screening and relaxations of candidate slabs, 3 runs (at most 112 atoms): from 28 s (1 face) to 50 s (7 faces) on 16 vCPUs, summing to 1.8 min.", "r²SCAN relaxation in a fixed cell (28 atoms, 63 k-points, cell with vacuum, 5 steps): 56 s on 4 vCPUs (AMD EPYC 9R45).", "r²SCAN relaxation in a fixed cell, 3 runs (cell with vacuum): from 15 s (20 atoms, 81 k-points, 4 steps) to 1.7 min (40 atoms, 54 k-points, 5 steps) on 16 vCPUs (AMD EPYC), summing to 2.3 min.", "r²SCAN single point, 4 runs: from 25 s (4 atoms, 3,920 k-points) to 3.1 min (28 atoms, 140 k-points, cell with vacuum) on 4 vCPUs, summing to 4.7 min.", "r²SCAN single point, 4 runs: from 17 s (20 atoms, 196 k-points, cell with vacuum) to 2.3 min (40 atoms, 112 k-points, cell with vacuum) on 16 vCPUs (AMD EPYC), summing to 3.5 min.", "Together these used 2.4 vCPU-hours.", "These runs were for 4 cuts of its faces together."]}}